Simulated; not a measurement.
{"formula": "La2CoGaC", "space_group": "P4/mmm", "property": "orbital make-up of the electronic states", "method": {"name": "r²SCAN, with Löwdin's projections of the states", "program": "our DFT code", "known_error": "In our tests on 61 crystals, our DFT code and VASP agreed within 0.05 eV on a centre and 1 point on a share nine times in ten, but another choice of orbitals often changes a share by 10 to 60% of itself, and typically moves a centre by 0.1 eV, or by 0.3 for an early metal's d and 0.7 for a metal's p."}, "notes": ["Our DFT code projects the states on free atoms' orbitals, made orthogonal by Löwdin's method, and our own script averages over energy, so counts and shares are approximate.", "A shell's centre is the mean energy of the middle 80% of its filled states, over all its element's atoms, and its marks are the means around their 10% and 90% points. Its count includes its share of the bonds, so a formally empty shell has one too.", "Energies are from the Fermi level, and states are counted down to −12 eV, or −17 for La 5d, Ga 4s, Ga 4p and C 2p. A shell may have gaps between its marks, so its centre is a mean and needn't be a level. Weight in a distant band can pull a mark far out, and the centre too.", "Densities of states are of both spins, and are converged to about 5%, except beside narrow peaks and in dips. Those at the Fermi level are averaged over about 0.1 eV, so beside a steep edge they take in its tail.", "The rest of the states lies in shells that aren't named, such as most elements' outer s, or in no orbital, as between the atoms. Most metals' empty p shells aren't projected on, so their neighbours' counts and shares take in part of that weight.", "The d shell of La is wide enough to take in part of the neighbours' states, so its weight in the filled states and at the Fermi level can be too high.", "The f shell of La is empty in the free atom, so its count is mixed in from other states, and its weight in the filled states and at the Fermi level depends much on the projection.", "The remaining notes are on the crystal's structure and ground state.", "r²SCAN puts the magnetic metals Cr, Fe and Co too low in energy beside many of their compounds, so one that has been made can seem unstable, most of all where that element is among its competing phases.", "r²SCAN can give a metal moments that are too large, or that the real one lacks, and can choose the wrong order."], "values": {"filled_shells": {"La 5d": {"electrons_per_atom": 2.1, "centre_eV": -2.23, "lower_mark_eV": null, "upper_mark_eV": -0.4}, "La 4f": {"electrons_per_atom": 0.2, "centre_eV": -1.42, "lower_mark_eV": -4.6, "upper_mark_eV": -0.2}, "Co 3d": {"electrons_per_atom": 7.6, "centre_eV": -2.45, "lower_mark_eV": -4.4, "upper_mark_eV": -0.9}, "Ga 4s": {"electrons_per_atom": 1.3, "centre_eV": -5.88, "lower_mark_eV": -6.5, "upper_mark_eV": -4.3}, "Ga 4p": {"electrons_per_atom": 2.0, "centre_eV": -1.34, "lower_mark_eV": -3.2, "upper_mark_eV": -0.3}, "C 2p": {"electrons_per_atom": 3.3, "centre_eV": -2.91, "lower_mark_eV": -5.1, "upper_mark_eV": -1.1}}, "states_at_the_fermi_level_per_eV_per_atom": 0.45, "mean_states_per_eV_per_atom_in_ranges_from_the_fermi_level": {"−1.5 to 0 eV": 0.82, "−0.3 to 0 eV": 0.69, "0 to 0.3 eV": 0.55, "0 to 1.5 eV": 0.77}, "shares_at_the_fermi_level_percent": {"La 5d": 38, "Ga 4p": 22, "Co 3d": 19, "La 4f": 7, "C 2p": 5, "Ga 4s": 2, "the rest": 7}, "states_at_the_fermi_level_per_eV_per_atom_of_its_element": {"La 5d": 0.42, "La 4f": 0.077, "Co 3d": 0.42, "Ga 4s": 0.036, "Ga 4p": 0.5, "C 2p": 0.11}}, "structure": {"cell": {"a": 5.416, "c": 3.653}, "sites": [["La", "2e", 0, 0.5, 0.5], ["Co", "1a", 0, 0, 0], ["Ga", "1c", 0.5, 0.5, 0], ["C", "1b", 0, 0, 0.5]], "relaxed_in": "r²SCAN", "starting_structure": "a calculated one from the Alexandria database"}, "ground_state": {"method": "r²SCAN", "program": "our DFT code", "energy_above_hull_meV_per_atom": 66, "magnetic_order": "antiferromagnetic"}, "notes_on_the_results": {"notes": ["Part of La 5d lies far down, among the s bands, which pull its lower mark down to −7.0 eV, so that isn't given as a value.", "Within 1.5 eV of the Fermi level the density of states, per eV and atom and averaged over about 0.1 eV, is highest (1.47) at −1.30 eV. It stays above half of that from −1.78 to −0.98 eV, which reaches beyond those 1.5 eV. Within 1.5 eV of the Fermi level it is lowest (0.42) at +0.05 eV."]}, "run_times": {"this_property": ["Our DFT code, r²SCAN single point with density of states (10 atoms, 7×7×7 k-mesh, 13×13×13 k-mesh for the density of states, spin-polarised): 58 s on 16 vCPUs (AMD EPYC)."]}}